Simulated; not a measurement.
{"material": "amorphous SiO₂/largely crystalline HfO₂ with an oxide layer of 75% Sr and 25% Ge", "family": "dipole layers between amorphous silica and largely crystalline hafnia", "design": {"dopant": "Ge", "codopant": "Sr", "share": 75}, "added_cations_1e14_per_cm2": {"Ge": 1.81, "Sr": 5.44}, "method": "Learned potentials made this structure. NEP89 quenched the two films, and PET-MAD relaxed them, and then, with every mass set to 25 u, melted the middle of the stack at 5000 K, held it at 3200 K for 4.5 ps, cooled it to 1400 K in 9 ps and then to 100 K, and relaxed it. r²SCAN at 500 eV (PAW, Γ point, dipole correction) then relaxed it for up to 12 steps, towards 0.12 eV/Å. Atoms tagged 0 stayed where the potentials put them, and those tagged 2 moved as one body. The undoped stacks' and crystalline oxides' values were calculated beforehand in the DFT code, with the same PAW files. A threshold shift is the vacuum step of a blank, which is the same stack with a layer of HfO₂, less this stack's.", "check_against_measurements": "This method missed its check: for six elements, differences between mean shifts were 0.32 V off, where 0.25 was allowed and predicting no change gives 0.44. That supports a large change's direction, and not its size. The other quantities are unchecked. No measured shift was compared for Ge. Measured with Sr alone, in other stacks: the most negative of five caps of unknown dose (Kirsch et al., Applied Physics Letters, 2008), whose shifts were 0.25 to 0.6 V in size (Sivasubramani et al., VLSI Symposium 2007).", "limits": "There is no silicon channel, gate metal or fixed charge, and the layer was put at the interface by hand. The potentials have no explicit long-range electrostatics. PET-MAD's energies favour large dipoles more than r²SCAN's do, so it probably exaggerates differences between layers. The slab's free faces can set its gap. The melt's height is fixed by an assumed volume for each oxide, which the added thickness mostly repeats.", "note": "This is one small glass. Its step scatters from glass to glass by 0.6 to 1.2 V, depending on the layer, so only the mean of many is a prediction. A state's shares are as the DFT code divides it among the atoms, and another division would give other shares.", "zero_of_the_shifts": "The blank only adds HfO₂ to HfO₂, which should shift nothing, yet its vacuum step lies 0.26 ± 0.05 V from that of the stack with no layer, for an unknown cause. So the zero of these shifts is unsure by about that much, and those from the blank were mostly more negative than the measured ones.", "threshold_shift_of_all_cells_V": {"mean": -0.923, "standard_error": 0.083, "cells": 128, "mean_from_the_stack_with_no_layer": -0.659}, "r2SCAN": {"vacuum_step_hafnia_less_silica_eV": -0.698, "slab_gap_eV": 3.947, "highest_filled_state_shares": {"Si": 0.0, "O": 0.95, "Hf": 0.05, "Sr": 0.0, "Ge": 0.0}, "lowest_empty_state_shares": {"Si": 0.02, "O": 0.61, "Hf": 0.16, "Sr": 0.11, "Ge": 0.09}, "threshold_shift_V": -1.086, "largest_force_left_eV_per_angstrom": 0.094, "dopants": {"Ge": {"effective_coordination_number": 3.98, "oxygen_bond_angstrom": 1.751, "share_of_its_oxygens_on_Si": 0.14, "share_of_its_oxygens_on_Hf": 0.57}, "Sr": {"effective_coordination_number": 5.16, "oxygen_bond_angstrom": 2.519, "share_of_its_oxygens_on_Si": 0.44, "share_of_its_oxygens_on_Hf": 0.53}}, "Si_O_Si_bridges": 44, "oxygens_on_one_Si": 8, "O_O_bonds": 0}, "structure_from_the_learned_potentials": {"cell_angstrom": [10.5, 10.5, 29.0], "elements": "Si Si Si O O Si O Si O O O O O Si O Si O Si O O O Si O O Si O O O O O Si Si Si O Si Si O Si O O O O Si O Si O O O O O Si Si O O O Si Si O O O Si O O Si O O O O O O O O O O Hf O Hf Hf Hf O O Hf O O O O O O Hf Hf O Hf Hf O O Hf Hf O O Hf Hf Hf O O O Hf O Hf O Hf Hf O O O O O Hf O O Hf O O O O O O O O O O Hf O O O O O Hf O O Hf O O O Hf O O Sr Sr Sr O O O O Ge Sr O O Sr O Sr O Ge", "tags": "011111111000010101011101111100100011001111100111110000000001000010010111211122221121122112212122121221212111221211121122111121211211222121222221111111111111111111", "positions_angstrom": [[6.223, 4.49, 6.442], [5.243, 4.436, 9.087], [8.824, 2.373, 10.723], [2.55, 2.527, 11.528], [0.386, 9.196, 12.986], [2.595, 5.522, 9.453], [1.136, 4.858, 9.123], [0.359, 7.71, 12.535], [2.867, 5.338, 11.008], [4.187, 0.811, 5.791], [7.568, 8.087, 5.893], [6.368, 3.982, 7.97], [7.666, 4.291, 5.694], [4.112, 8.757, 11.559], [9.73, 7.758, 7.374], [6.627, 10.062, 12.241], [4.166, 2.169, 7.986], [6.575, 2.401, 12.711], [9.373, 4.705, 7.628], [7.0, 10.29, 10.711], [5.025, 9.845, 12.37], [2.831, 7.413, 14.058], [4.89, 8.663, 6.246], [2.641, 8.715, 14.974], [7.839, 7.325, 12.342], [5.952, 5.686, 9.875], [7.669, 7.45, 10.704], [6.816, 6.323, 12.992], [3.679, 10.112, 8.085], [10.27, 10.38, 7.102], [7.502, 0.159, 9.208], [9.988, 9.17, 8.116], [6.169, 7.696, 6.702], [6.127, 0.39, 8.267], [6.334, 7.258, 9.811], [4.039, 2.315, 11.15], [9.416, 6.224, 5.345], [9.2, 7.764, 5.839], [9.768, 1.881, 11.888], [3.808, 4.927, 8.496], [3.683, 7.693, 12.684], [0.77, 7.525, 10.953], [1.768, 8.247, 9.885], [8.571, 9.499, 8.793], [10.389, 3.931, 8.641], [5.114, 7.997, 10.562], [8.383, 1.502, 9.408], [9.617, 3.631, 10.027], [2.555, 7.102, 9.061], [7.484, 8.874, 12.939], [9.216, 4.729, 5.998], [3.746, 9.859, 6.465], [6.428, 7.874, 8.325], [5.076, 3.48, 5.836], [2.205, 9.547, 5.924], [0.645, 10.102, 5.768], [0.906, 2.618, 6.099], [0.977, 9.071, 8.736], [0.717, 1.18, 5.297], [4.907, 3.453, 10.32], [3.995, 2.358, 6.365], [5.842, 6.102, 6.404], [2.51, 2.918, 5.973], [4.596, 0.791, 8.748], [4.398, 0.951, 10.316], [0.59, 2.769, 7.719], [10.373, 3.712, 5.422], [2.798, 9.203, 10.737], [10.183, 8.895, 5.073], [1.405, 6.792, 13.485], [7.892, 3.073, 16.149], [4.966, 2.362, 12.529], [9.767, 4.626, 22.104], [7.277, 5.722, 15.658], [1.452, 4.605, 18.709], [0.981, 5.932, 20.121], [1.018, 0.49, 22.397], [6.267, 8.399, 23.494], [2.763, 3.152, 23.497], [6.267, 9.873, 22.105], [4.787, 4.522, 16.649], [9.954, 1.617, 19.89], [6.266, 1.9, 21.912], [9.332, 7.494, 17.92], [3.176, 3.332, 18.568], [4.515, 1.856, 23.87], [1.017, 1.861, 23.87], [4.693, 5.829, 20.337], [6.409, 1.492, 19.5], [9.766, 3.154, 23.497], [2.768, 9.876, 22.111], [5.88, 7.496, 19.822], [6.264, 3.151, 23.496], [9.575, 4.388, 14.372], [1.017, 7.109, 23.87], [9.77, 8.403, 23.498], [3.537, 9.504, 16.597], [2.767, 1.903, 21.911], [6.155, 3.394, 19.095], [4.516, 0.489, 22.396], [4.514, 5.737, 22.39], [8.832, 1.438, 17.014], [6.27, 7.149, 21.908], [4.573, 0.884, 20.115], [8.012, 1.856, 23.868], [9.153, 7.676, 19.95], [2.796, 0.628, 17.768], [2.709, 1.506, 19.536], [8.018, 7.106, 23.863], [1.016, 5.742, 22.394], [5.392, 6.304, 16.069], [1.013, 4.303, 23.923], [1.017, 2.938, 19.69], [1.151, 0.522, 20.334], [9.284, 10.075, 16.057], [4.515, 4.297, 23.918], [10.475, 9.048, 17.54], [9.017, 2.741, 18.562], [9.773, 1.905, 21.913], [2.767, 8.401, 23.497], [2.909, 5.974, 18.374], [9.973, 0.301, 18.364], [0.492, 8.549, 19.617], [8.079, 0.84, 20.346], [8.015, 4.298, 23.919], [4.163, 8.433, 19.483], [9.769, 9.875, 22.11], [5.974, 6.311, 18.125], [10.453, 2.085, 15.885], [6.266, 4.623, 22.105], [2.322, 7.6, 19.506], [7.486, 8.673, 19.764], [4.518, 7.104, 23.863], [2.765, 7.152, 21.91], [9.777, 7.155, 21.911], [1.786, 3.609, 14.558], [8.015, 5.738, 22.392], [1.911, 8.456, 17.577], [2.764, 4.625, 22.108], [8.016, 0.487, 22.397], [4.519, 9.546, 23.921], [8.015, 9.547, 23.922], [1.019, 9.551, 23.927], [4.708, 4.689, 18.683], [4.538, 0.358, 15.638], [6.964, 0.823, 17.678], [0.001, 0.706, 13.769], [4.809, 5.297, 12.386], [3.614, 2.495, 15.95], [6.698, 3.586, 13.804], [8.057, 6.021, 20.225], [5.137, 8.265, 16.472], [0.353, 4.648, 17.033], [0.354, 3.748, 15.496], [8.176, 4.943, 18.029], [3.84, 6.3, 14.719], [7.015, 0.876, 13.187], [6.726, 9.857, 15.595], [9.396, 6.979, 12.655], [0.983, 4.176, 12.095], [7.39, 2.836, 11.397], [7.89, 4.271, 14.897]]}, "structure_after_r2SCAN": {"cell_angstrom": [10.5, 10.5, 29.0], "elements": "Si Si Si O O Si O Si O O O O O Si O Si O Si O O O Si O O Si O O O O O Si Si Si O Si Si O Si O O O O Si O Si O O O O O Si Si O O O Si Si O O O Si O O Si O O O O O O O O O O Hf O Hf Hf Hf O O Hf O O O O O O Hf Hf O Hf Hf O O Hf Hf O O Hf Hf Hf O O O Hf O Hf O Hf Hf O O O O O Hf O O Hf O O O O O O O O O O Hf O O O O O Hf O O Hf O O O Hf O O Sr Sr Sr O O O O Ge Sr O O Sr O Sr O Ge", "tags": "011111111000010101011101111100100011001111100111110000000001000010010111211122221121122112212122121221212111221211121122111121211211222121222221111111111111111111", "positions_angstrom": [[6.223, 4.49, 6.442], [5.229, 4.431, 9.076], [8.812, 2.356, 10.694], [2.5, 2.478, 11.466], [0.462, 9.072, 13.051], [2.586, 5.51, 9.457], [1.13, 4.863, 9.102], [0.345, 7.614, 12.53], [2.858, 5.298, 11.007], [4.187, 0.811, 5.791], [7.568, 8.087, 5.893], [6.368, 3.982, 7.97], [7.666, 4.291, 5.694], [4.09, 8.698, 11.591], [9.73, 7.758, 7.374], [6.626, 10.06, 12.216], [4.166, 2.169, 7.986], [6.533, 2.38, 12.643], [9.373, 4.705, 7.628], [6.978, 10.285, 10.683], [5.034, 9.778, 12.381], [2.788, 7.199, 14.047], [4.89, 8.663, 6.246], [2.543, 8.387, 15.08], [7.813, 7.343, 12.367], [5.949, 5.671, 9.867], [7.638, 7.434, 10.723], [6.731, 6.453, 13.076], [3.679, 10.112, 8.085], [10.27, 10.38, 7.102], [7.499, 0.159, 9.193], [9.988, 9.17, 8.116], [6.169, 7.696, 6.702], [6.127, 0.39, 8.267], [6.316, 7.249, 9.812], [3.999, 2.302, 11.113], [9.416, 6.224, 5.345], [9.2, 7.764, 5.839], [9.734, 1.831, 11.861], [3.8, 4.93, 8.486], [3.653, 7.646, 12.721], [0.718, 7.506, 10.929], [1.748, 8.232, 9.895], [8.571, 9.499, 8.793], [10.389, 3.931, 8.641], [5.073, 7.951, 10.561], [8.39, 1.496, 9.369], [9.626, 3.616, 10.027], [2.547, 7.093, 9.078], [7.546, 8.922, 12.907], [9.216, 4.729, 5.998], [3.746, 9.859, 6.465], [6.428, 7.874, 8.325], [5.076, 3.48, 5.836], [2.205, 9.547, 5.924], [0.645, 10.102, 5.768], [0.906, 2.618, 6.099], [0.977, 9.071, 8.736], [0.717, 1.18, 5.297], [4.887, 3.432, 10.29], [3.995, 2.358, 6.365], [5.842, 6.102, 6.404], [2.51, 2.918, 5.973], [4.596, 0.791, 8.748], [4.382, 0.929, 10.311], [0.59, 2.769, 7.719], [10.373, 3.712, 5.422], [2.781, 9.165, 10.767], [10.183, 8.895, 5.073], [1.376, 6.6, 13.397], [7.7, 2.669, 16.082], [4.922, 2.342, 12.484], [9.577, 4.287, 22.125], [7.186, 5.404, 15.74], [1.282, 4.258, 18.75], [0.799, 5.589, 20.149], [0.828, 0.152, 22.418], [6.077, 8.06, 23.514], [2.573, 2.814, 23.517], [6.077, 9.534, 22.125], [4.582, 4.222, 16.638], [9.762, 1.258, 19.896], [6.077, 1.562, 21.932], [9.162, 7.117, 17.948], [2.999, 3.005, 18.618], [4.325, 1.517, 23.89], [0.827, 1.522, 23.89], [4.506, 5.492, 20.349], [6.217, 1.144, 19.514], [9.577, 2.816, 23.517], [2.578, 9.537, 22.131], [5.722, 7.138, 19.836], [6.074, 2.812, 23.516], [9.491, 4.109, 14.441], [0.827, 6.77, 23.89], [9.58, 8.065, 23.519], [3.426, 9.138, 16.737], [2.577, 1.564, 21.931], [5.958, 3.046, 19.081], [4.327, 0.15, 22.416], [4.325, 5.399, 22.41], [8.647, 1.045, 17.02], [6.08, 6.81, 21.928], [4.39, 0.545, 20.16], [7.823, 1.517, 23.888], [8.982, 7.328, 19.97], [2.662, 0.301, 17.84], [2.525, 1.19, 19.604], [7.828, 6.767, 23.884], [0.826, 5.404, 22.414], [5.286, 5.969, 16.073], [0.823, 3.964, 23.943], [0.823, 2.594, 19.719], [0.968, 0.18, 20.351], [9.077, 9.704, 16.092], [4.326, 3.958, 23.938], [10.282, 8.684, 17.543], [8.838, 2.374, 18.55], [9.583, 1.566, 21.933], [2.578, 8.063, 23.517], [2.725, 5.636, 18.384], [9.772, -0.075, 18.388], [0.317, 8.192, 19.639], [7.883, 0.509, 20.364], [7.825, 3.96, 23.939], [4.004, 8.088, 19.408], [9.579, 9.537, 22.13], [5.815, 5.959, 18.137], [10.292, 1.731, 15.925], [6.076, 4.284, 22.125], [2.147, 7.253, 19.518], [7.315, 8.328, 19.793], [4.328, 6.765, 23.883], [2.576, 6.814, 21.93], [9.588, 6.816, 21.931], [1.63, 3.197, 14.572], [7.826, 5.399, 22.412], [1.734, 8.128, 17.604], [2.574, 4.286, 22.128], [7.827, 0.149, 22.417], [4.329, 9.207, 23.942], [7.826, 9.209, 23.942], [0.829, 9.212, 23.947], [4.529, 4.366, 18.686], [4.367, -0.009, 15.713], [6.765, 0.476, 17.692], [0.074, 0.643, 13.697], [4.853, 5.277, 12.343], [3.443, 2.12, 16.061], [6.665, 3.584, 13.704], [7.851, 5.691, 20.248], [5.031, 7.914, 16.495], [0.208, 4.292, 17.066], [0.225, 3.387, 15.548], [7.997, 4.571, 18.097], [3.793, 6.032, 14.617], [6.973, 0.88, 13.146], [6.549, 9.518, 15.526], [9.359, 6.932, 12.658], [0.972, 4.106, 12.151], [7.362, 2.814, 11.335], [7.812, 3.976, 14.962]]}, "run_times": ["melt and quench of 2 cells with the learned potential PET-MAD, 64 runs (162 atoms): 2,434 to 6,188 s each on 4 vCPUs (AMD EPYC, Intel Xeon).", "r²SCAN relaxation, 128 runs (162 atoms): 106 to 1,242 s each on 16 vCPUs (AMD EPYC, Intel Xeon).", "HSE06 single point, 4 runs (162 atoms): 413 to 866 s each on 16 vCPUs (AMD EPYC, Intel Xeon)."]}